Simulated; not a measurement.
{"formula": "CsLiHgTe2", "space_group": "I-4m2", "property": "point defect", "of": {"defect": "Hg on Li's site"}, "method": {"name": "r²SCAN+rVV10 supercell at one k-point, searched from several starting structures in PBEsol, corrected for its size, and set against HSE06's band edges", "program": "VASP 6.6.1, with our DFT code for the band edges and the permittivity, and pydefect 0.10.1 for the correction"}, "notes": ["Charges from +1 to −1 were calculated, in a supercell of 50 atoms whose images lie 10.7 Å apart. There, at one mean-value k-point, away from Γ, VASP relaxed eight defect structures with PBEsol, and then, with r²SCAN+rVV10, the best at each charge that the defect held. A relaxation stops, often at its first step in the second functional, once it is predicted to gain under 4 meV more in the first or 8 meV in the second, and that gain is counted. One that runs out of steps may have up to 50 meV left. The size correction (after Kumagai and Oba) uses a static permittivity of 10.1 to 13.8 by axis.", "Only the nearest neighbours are listed, so longer bonds may be left out.", "The remaining notes are on the crystal's structure and ground state.", "Without spin–orbit coupling, a narrow gap in r²SCAN+rVV10 of a compound of Sb, Te, Hg or Tl can be too wide as well as too narrow.", "With spin–orbit coupling a gap in r²SCAN+rVV10 is usually too narrow, so it needn't be nearer the real one than the gap without."], "caution": "Some of these results are doubtful; see the notes after them.", "structure": {"cell": {"a": 4.621, "c": 15.528}, "sites": [["Cs", "2a", 0, 0, 0], ["Li", "2c", 0, 0.5, 0.25], ["Hg", "2d", 0, 0.5, 0.75], ["Te", "4e", 0, 0, 0.3593]], "relaxed_in": "r²SCAN+rVV10", "starting_structure": "a guess, made by putting other elements into another crystal's structure, and relaxing or resizing it with learned potentials"}, "values": {"host_band_gap_eV": 1.5, "stable_charges": [1, 0], "further_charges_may_be_stable": true, "transition_levels": [{"charges": "+1/0", "above_valence_band_eV": null, "below_conduction_band_eV": null}], "formation_energy_with_fermi_level_at_valence_band_top_eV": {"+1": -0.55, "0": null, "-1": 2.77}, "formation_energy_with_fermi_level_in_mid_gap_eV": 0.2, "growth_for_these_energies": {"favours_the_defect": "most", "chemical_potentials_from_elements_at_0_K_eV": {"Hg": 0.0, "Li": -1.78}, "in_equilibrium_with": ["elemental Hg", "solid Cs₂Hg₃Te₄ (structure by analogy)"]}, "opposite_growth": {"chemical_potentials_from_elements_at_0_K_eV": {"Hg": -0.48, "Li": -1.61}, "in_equilibrium_with": ["solid Li₂Te from the Materials Project", "solid Cs₂Te₂ from the Materials Project"], "adds_to_formation_energy_eV": 0.66}, "unpaired_electrons": {"+1": 0, "0": 1}}, "ground_state": {"method": "r²SCAN+rVV10", "program": "our DFT code", "energy_above_hull_meV_per_atom": 0, "magnetic_order": "none"}, "notes_on_the_results": {"notes": ["Aligned by the mean electrostatic potential, HSE06's valence-band top lies 0.23 eV below r²SCAN+rVV10's, and its conduction-band bottom 0.17 eV above r²SCAN+rVV10's, whose gap is 1.10 eV with the supercell's settings. These values leave out spin–orbit coupling, which narrows the ground state's gap by 0.22 eV. Unless it is said below, a deep level stays put while those edges move, so its depth changes by that edge's shift.", "It isn't known whether the defect can turn negative.", "At a charge of +1, it has 4 Te at 2.87 Å and 4 Hg at 3.47 Å, where Li had 4 Te at 2.87 Å and 4 Hg at 3.27 Å. At a charge of 0 the defect has the localised electron. 32% of its orbital is on one Hg, with 26% in all on four Te nearby. The Hg's 4 bonds to Te, of 2.87 Å, lengthen by between 0.10 and 0.13 Å.", "These further numbers aren't settled. The distortion that traps the electron costs 0.30 eV, so that its light would peak at 1.17 eV.", "At a charge of 0 the electron is loosely trapped. In our tests such ones came out up to 1.1 eV deeper than in HSE06, so that charge's energy and levels aren't settled.", "These numbers aren't settled, and are only for information. With the Fermi level at the valence-band top, the formation energy came out at 0.92 eV at a charge of 0. A localised carrier's energy is from an orbital of the distorted cell without it, and moves with its band edge from r²SCAN to HSE06. Counted from the valence-band top, the runs put the level (+1/0) at 1.47 eV.", "With the Fermi level less than 0.55 eV above the valence-band top its energy is below zero, so it would form until it had pushed the Fermi level back.", "The remaining notes are on the crystal's structure and ground state.", "Learned potentials relaxed some other structures of this formula and put them higher, and DFT didn't calculate them, so one may still be lower."], "on_the_method": {"known_error": "This sort of defect wasn't checked systematically, but donors' levels deeper than 0.1 eV were 0.4 eV from measured ones on average, and anion vacancies' 0.6 eV; formation energies were 0.5 eV off for Schottky and Frenkel pairs, nearly all in halides, and a like calculation of neutral oxygen vacancies was 0.8 eV off."}}, "run_times": {"this_property": ["Our DFT code, r²SCAN single point, 2 runs (5 atoms): 5 s (75 k-points) and 7 s (243 k-points) on 4 vCPUs (Intel Xeon).", "Our DFT code, r²SCAN single point with band energies, 3 runs (5 atoms): from 9 s (75 k-points, bands at 3 k-points) to 16 s (75 k-points, bands at 54 k-points) on 4 vCPUs (Intel Xeon), summing to 36 s.", "Our DFT code, HSE06 single point (5 atoms, 147 k-points): 51 s on 16 vCPUs (Intel Xeon).", "Our DFT code, r²SCAN DFPT Γ-point phonons, permittivity and Born charges with their ground state (5 atoms, 147 k-points, 588-point k-mesh for the density and further k-points of its own for the field's response): 61 s on 16 vCPUs (Intel Xeon).", "pydefect, finite-size charge corrections, 14 runs: 2 to 3 s each on 4 vCPUs (AMD EPYC), summing to 36 s.", "Its runs, timed or not, include those on the perfect crystal, and any on an element, but not those behind its hull of competing phases."]}}